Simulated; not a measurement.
{"series": "Knocking Al off bare α-Al₂O₃(0001), from atom 133", "what_changes": "the kick's angle from the normal, at one azimuth", "about": "These values are gathered from the members' own records, and the series may have further members that aren't given here. A pair of members is compared in the methods that have both. The methods disagree on it if two put it in opposite orders, each by more than any stated margin, and it's otherwise too close to tell if one is within that margin. Signs are counted likewise. A percentage is null where the mean size is within the margin. Agreement between methods doesn't show that they're right.", "quantities": [{"quantity": "the least kick that takes it off, in eV", "methods_and_checks": ["Molecular dynamics in r²SCAN in VASP, on few k-points, with each threshold found to within 3%. Where surfaces are compared, each has one site, chosen for its few bonds to the host, and beside a foreign atom if any is. It needn't be the easiest site. A group's atoms all get the same velocity, and the threshold for a recoil of just one of them could be quite different. A sample was searched again in other functionals. Three thresholds in r²SCAN were checked against electron-beam damage. A threshold's largest part is the energy to free an atom, which was checked by 24 elements' cohesive energies, without zero-point or spin–orbit terms. In r²SCAN those are a mean of 0.36 eV (6%) off, and the differences between elements 0.51 eV (25%), of which 94% have the right sign. The three thresholds meet the marks that were set beforehand, and those differences miss theirs, of 20%. Neither check has a surface of this sort, so it's unchecked."], "members": [{"member": "0°", "note": "Its own record lists doubts.", "r²SCAN": 16.9}, {"member": "25°", "note": "After a weaker kick it comes back while moving fast sideways, and might then bounce off. Its own record lists doubts.", "r²SCAN": 18.0}, {"member": "50°", "note": "It probably has to squeeze past another atom. After a weaker kick it comes back while moving fast sideways, and might then bounce off.", "r²SCAN": 23.4}]}, {"quantity": "the frozen removal energy, in eV", "methods_and_checks": ["In VASP, on few k-points. The energy to take the kicked atoms far away with every atom frozen, theirs and the slab's, as single points on the r²SCAN structure. The slab and the free atoms are each neutral, and each the lowest that a few starting spins led to. The other methods start from r²SCAN's electronic states, and only rVV10 has long-range dispersion. Nothing relaxes, so it's more than a desorption energy. It can't be measured."], "members": [{"member": "0°", "note": "Its own record lists doubts.", "r²SCAN": 14.37, "r²SCAN+rVV10": 14.54, "PBEsol": 14.7, "RPBE": 13.05, "HSE06": 14.15}, {"member": "25°", "note": "Its own record lists doubts.", "r²SCAN": 14.37, "r²SCAN+rVV10": 14.54, "PBEsol": 14.7, "RPBE": 13.05, "HSE06": 14.15}, {"member": "50°", "r²SCAN": 14.37, "r²SCAN+rVV10": 14.54, "PBEsol": 14.7, "RPBE": 13.05, "HSE06": 14.15}], "agreement": {"margin": 0.1, "all methods": {"on_each_member's_sign": {"agree": 3, "disagree": 0}, "on_each_pair's_order": {"agree": 0, "disagree": 0, "too_close_to_tell": 3}}, "r²SCAN+rVV10 against r²SCAN": {"on_each_member's_sign": {"agree": 3, "disagree": 0}, "on_each_pair's_order": {"agree": 0, "disagree": 0, "too_close_to_tell": 3}, "mean_difference": 0.17, "mean_absolute_difference_as_percent_of_the_mean_size": 1.2, "mean_absolute_difference_in_changes_between_members_as_percent_of_their_mean_size": null}, "PBEsol against r²SCAN": {"on_each_member's_sign": {"agree": 3, "disagree": 0}, "on_each_pair's_order": {"agree": 0, "disagree": 0, "too_close_to_tell": 3}, "mean_difference": 0.33, "mean_absolute_difference_as_percent_of_the_mean_size": 2.3, "mean_absolute_difference_in_changes_between_members_as_percent_of_their_mean_size": null}, "RPBE against r²SCAN": {"on_each_member's_sign": {"agree": 3, "disagree": 0}, "on_each_pair's_order": {"agree": 0, "disagree": 0, "too_close_to_tell": 3}, "mean_difference": -1.32, "mean_absolute_difference_as_percent_of_the_mean_size": 9.2, "mean_absolute_difference_in_changes_between_members_as_percent_of_their_mean_size": null}, "HSE06 against r²SCAN": {"on_each_member's_sign": {"agree": 3, "disagree": 0}, "on_each_pair's_order": {"agree": 0, "disagree": 0, "too_close_to_tell": 3}, "mean_difference": -0.22, "mean_absolute_difference_as_percent_of_the_mean_size": 1.5, "mean_absolute_difference_in_changes_between_members_as_percent_of_their_mean_size": null}}}]}